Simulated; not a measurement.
{"material": "Cd(0001) on ZrSi(210) (FeB structure)", "family": "metal films on silicides and a germanide", "design": {"metal": "Cd(0001)", "substrate": "ZrSi(210)"}, "interface": "Cd(0001) on ZrSi(210) (FeB structure)", "metal_structure": "hcp", "model": "A clean film on a clean face, at 0 K. It is strained to a common cell with at least six of its atoms to a layer, and never to a smaller one or a multiple of that, even where the two lattices match, so it usually meets the face at many different sites. The work of adhesion is the work to part them, or twice the metal's surface energy if that is less. The contact angle follows from it by the Young–Dupré equation.", "method": "r²SCAN+rVV10 with PAW at 450 eV, in the DFT code. The learned potential PET-MAD searched for the face's reconstruction and the film's placing, and DFT relaxed the lowest that it found, with the ceramic's lower half held and the film's outer layers rigid. There is no dipole correction. Each material's crystal and surface energy, and an insulator's band edges, were calculated once beforehand, and aren't among this design's timed runs.", "check_against_measurements": {"summary": "No measurement of wetting was found for these crystals, so the values are unchecked. On insulating oxides and halides, the same method's changes were 0.73 J/m² off, against 0.84 for predicting none.", "properties": {}}, "work_of_adhesion_J_per_m2": 0.92, "work_to_part_J_per_m2": 1.38, "work_to_part_before_sides_relax_J_per_m2": 1.62, "work_to_part_by_PET_MAD_J_per_m2": 1.22, "given_back_as_sides_relax_J_per_m2": {"film": 0.14, "ceramic": 0.1}, "contact_angle_degrees": 0, "metal_surface_energy_J_per_m2": 0.46, "ceramic_surface_energy_mean_of_both_faces_J_per_m2": 1.79, "first_layer_above_highest_ceramic_atom_angstrom": 2.3, "first_layer_to_nearest_ceramic_atom": {"Cd–Si": {"least_angstrom": 2.67, "mean_angstrom": 3.06, "film_atoms": 14, "film_atoms_near_the_least": 8, "near_means_within_angstrom": 0.35}, "Cd–Zr": {"least_angstrom": 3.04, "mean_angstrom": 3.19, "film_atoms": 14, "film_atoms_near_the_least": 13, "near_means_within_angstrom": 0.35}}, "in_the_top_angstrom_of_a_cell_of_the_bare_face": "4 Si and 4 Zr", "area_angstrom2": 109.4, "film_principal_strains": [0.0319, -0.0081], "angle_as_laid_between_film_shortest_in_plane_bond_and_face_shortest_repeat_degrees": 29.0, "k_mesh": [5, 2, 1], "crystals": ["ZrSi is indexed in Pnma, with a = 6.993 Å, b = 3.785 Å, c = 5.306 Å, as DFT relaxed it. It started from the Materials Project's entry mp-893, which PET-MAD relaxed first."], "structure_relaxed_by_PET_MAD": {"cell_angstrom": [[0.0, 5.306, 0.0], [-20.613, 0.0, 0.0], [0.0, 0.0, 30.312]], "elements": ["Si", "Si", "Si", "Si", "Zr", "Zr", "Zr", "Zr", "Zr", "Zr", "Zr", "Zr", "Si", "Si", "Si", "Si", "Si", "Si", "Si", "Si", "Zr", "Zr", "Zr", "Zr", "Zr", "Zr", "Zr", "Zr", "Si", "Si", "Si", "Si", "Si", "Si", "Si", "Si", "Zr", "Zr", "Zr", "Zr", "Zr", "Zr", "Zr", "Zr", "Si", "Si", "Si", "Si", "Si", "Si", "Si", "Si", "Zr", "Zr", "Zr", "Zr", "Zr", "Zr", "Zr", "Zr", "Si", "Si", "Si", "Si", "Cd", "Cd", "Cd", "Cd", "Cd", "Cd", "Cd", "Cd", "Cd", "Cd", "Cd", "Cd", "Cd", "Cd", "Cd", "Cd", "Cd", "Cd", "Cd", "Cd", "Cd", "Cd", "Cd", "Cd", "Cd", "Cd", "Cd", "Cd", "Cd", "Cd", "Cd", "Cd", "Cd", "Cd", "Cd", "Cd", "Cd", "Cd", "Cd", "Cd", "Cd", "Cd", "Cd", "Cd", "Cd", "Cd", "Cd", "Cd", "Cd", "Cd", "Cd", "Cd", "Cd", "Cd", "Cd", "Cd"], "positions_angstrom": [[-3.272, 1.898, 5.5], [-13.578, 1.898, 5.5], [-8.425, 0.754, 5.5], [-18.731, 0.754, 5.5], [-0.593, 2.005, 5.85], [-10.899, 2.005, 5.85], [-5.746, 0.648, 5.85], [-16.052, 0.648, 5.85], [-2.663, 4.64, 6.326], [-12.97, 4.64, 6.326], [-7.816, 3.319, 6.326], [-18.122, 3.319, 6.326], [-5.083, 3.349, 6.205], [-15.389, 3.349, 6.205], [-10.236, 4.609, 6.206], [-20.542, 4.609, 6.206], [-6.059, 1.963, 8.141], [-16.365, 1.963, 8.141], [-0.906, 0.69, 8.142], [-11.212, 0.69, 8.142], [-3.336, 1.999, 8.307], [-13.642, 1.999, 8.307], [-8.488, 0.654, 8.307], [-18.795, 0.654, 8.307], [-5.422, 4.644, 8.825], [-15.728, 4.644, 8.825], [-0.268, 3.316, 8.825], [-10.575, 3.316, 8.825], [-7.848, 3.38, 8.988], [-18.154, 3.38, 8.988], [-2.694, 4.579, 8.988], [-13.001, 4.579, 8.988], [-8.783, 1.914, 10.696], [-19.094, 1.944, 10.722], [-3.636, 0.717, 10.72], [-13.936, 0.724, 10.719], [-6.059, 1.987, 10.898], [-16.357, 2.01, 10.882], [-0.904, 0.659, 10.9], [-11.205, 0.64, 10.87], [-8.112, 4.64, 11.413], [-18.416, 4.666, 11.378], [-2.96, 3.3, 11.379], [-13.259, 3.304, 11.405], [-0.237, 3.376, 11.581], [-10.536, 3.351, 11.554], [-5.394, 4.594, 11.586], [-15.687, 4.596, 11.568], [-6.338, 0.682, 13.428], [-16.627, 0.721, 13.314], [-1.161, 1.966, 13.385], [-11.498, 1.925, 13.327], [-8.774, 1.973, 13.384], [-19.049, 2.035, 13.458], [-3.618, 0.642, 13.458], [-13.92, 0.641, 13.454], [-0.567, 4.675, 13.983], [-10.825, 4.638, 13.911], [-5.72, 3.282, 13.964], [-15.995, 3.327, 13.963], [-3.009, 3.343, 14.073], [-13.283, 3.364, 14.166], [-8.143, 4.555, 14.203], [-18.474, 4.645, 14.09], [-9.449, 4.621, 16.765], [-7.703, 7.084, 16.296], [-12.359, 4.751, 16.553], [-10.725, 7.316, 16.016], [-15.252, 4.311, 16.902], [-14.028, 7.122, 16.42], [-18.141, 3.624, 16.559], [-16.871, 6.409, 16.034], [-21.12, 3.845, 16.977], [-19.748, 6.371, 16.501], [-24.069, 4.34, 16.524], [-22.535, 6.767, 16.145], [-27.003, 4.352, 16.798], [-25.439, 6.933, 16.465], [-10.803, 5.066, 19.455], [-9.317, 7.696, 19.026], [-13.679, 5.077, 19.339], [-12.199, 7.712, 18.765], [-16.682, 5.0, 19.358], [-15.158, 7.654, 19.32], [-19.583, 4.899, 19.3], [-18.113, 7.552, 19.179], [-22.601, 5.006, 19.351], [-21.082, 7.505, 19.396], [-25.503, 5.098, 19.319], [-24.006, 7.703, 19.038], [-7.864, 5.1, 19.288], [-26.985, 7.724, 19.324], [-9.307, 4.165, 22.026], [-7.835, 6.818, 22.026], [-12.252, 4.165, 22.026], [-10.78, 6.818, 22.026], [-15.197, 4.165, 22.026], [-13.724, 6.818, 22.026], [-18.141, 4.165, 22.026], [-16.669, 6.818, 22.026], [-21.086, 4.165, 22.026], [-19.614, 6.818, 22.026], [-24.031, 4.165, 22.026], [-22.558, 6.818, 22.026], [-26.975, 4.165, 22.026], [-25.503, 6.818, 22.026], [-10.78, 5.049, 24.812], [-9.307, 7.702, 24.812], [-13.724, 5.049, 24.812], [-12.252, 7.702, 24.812], [-16.669, 5.049, 24.812], [-15.196, 7.702, 24.812], [-19.614, 5.049, 24.812], [-18.141, 7.702, 24.812], [-22.558, 5.049, 24.812], [-21.086, 7.702, 24.812], [-25.503, 5.049, 24.812], [-24.03, 7.702, 24.812], [-7.835, 5.049, 24.812], [-26.975, 7.702, 24.812]]}, "structure_relaxed_by_DFT": {"cell_angstrom": [[0.0, 5.306, 0.0], [-20.613, 0.0, 0.0], [0.0, 0.0, 30.312]], "elements": ["Si", "Si", "Si", "Si", "Zr", "Zr", "Zr", "Zr", "Zr", "Zr", "Zr", "Zr", "Si", "Si", "Si", "Si", "Si", "Si", "Si", "Si", "Zr", "Zr", "Zr", "Zr", "Zr", "Zr", "Zr", "Zr", "Si", "Si", "Si", "Si", "Si", "Si", "Si", "Si", "Zr", "Zr", "Zr", "Zr", "Zr", "Zr", "Zr", "Zr", "Si", "Si", "Si", "Si", "Si", "Si", "Si", "Si", "Zr", "Zr", "Zr", "Zr", "Zr", "Zr", "Zr", "Zr", "Si", "Si", "Si", "Si", "Cd", "Cd", "Cd", "Cd", "Cd", "Cd", "Cd", "Cd", "Cd", "Cd", "Cd", "Cd", "Cd", "Cd", "Cd", "Cd", "Cd", "Cd", "Cd", "Cd", "Cd", "Cd", "Cd", "Cd", "Cd", "Cd", "Cd", "Cd", "Cd", "Cd", "Cd", "Cd", "Cd", "Cd", "Cd", "Cd", "Cd", "Cd", "Cd", "Cd", "Cd", "Cd", "Cd", "Cd", "Cd", "Cd", "Cd", "Cd", "Cd", "Cd", "Cd", "Cd", "Cd", "Cd", "Cd", "Cd"], "positions_angstrom": [[-3.272, 1.898, 5.5], [-13.578, 1.898, 5.5], [-8.425, 0.754, 5.5], [-18.731, 0.754, 5.5], [-0.593, 2.005, 5.85], [-10.899, 2.005, 5.85], [-5.746, 0.648, 5.85], [-16.052, 0.648, 5.85], [-2.663, 4.64, 6.326], [-12.97, 4.64, 6.326], [-7.816, 3.319, 6.326], [-18.122, 3.319, 6.326], [-5.083, 3.349, 6.205], [-15.389, 3.349, 6.205], [-10.236, 4.609, 6.206], [-20.542, 4.609, 6.206], [-6.059, 1.963, 8.141], [-16.365, 1.963, 8.141], [-0.906, 0.69, 8.142], [-11.212, 0.69, 8.142], [-3.336, 1.999, 8.307], [-13.642, 1.999, 8.307], [-8.488, 0.654, 8.307], [-18.795, 0.654, 8.307], [-5.422, 4.644, 8.825], [-15.728, 4.644, 8.825], [-0.268, 3.316, 8.825], [-10.575, 3.316, 8.825], [-7.848, 3.38, 8.988], [-18.154, 3.38, 8.988], [-2.694, 4.579, 8.988], [-13.001, 4.579, 8.988], [-8.832, 1.919, 10.701], [-19.146, 1.945, 10.716], [-3.685, 0.719, 10.72], [-13.984, 0.73, 10.72], [-6.111, 1.981, 10.906], [-16.412, 2.001, 10.891], [-0.957, 0.678, 10.91], [-11.26, 0.654, 10.892], [-8.189, 4.638, 11.383], [-18.491, 4.669, 11.363], [-3.035, 3.31, 11.359], [-13.341, 3.309, 11.389], [-0.312, 3.39, 11.576], [-10.618, 3.35, 11.552], [-5.475, 4.599, 11.58], [-15.764, 4.596, 11.556], [-6.435, 0.683, 13.425], [-16.733, 0.721, 13.313], [-1.255, 1.976, 13.382], [-11.604, 1.942, 13.342], [-8.885, 1.97, 13.391], [-19.15, 2.04, 13.438], [-3.713, 0.659, 13.453], [-14.028, 0.656, 13.448], [-0.664, 4.684, 14.005], [-10.911, 4.65, 13.9], [-5.803, 3.28, 13.946], [-16.091, 3.332, 13.952], [-3.104, 3.36, 14.044], [-13.378, 3.392, 14.176], [-8.209, 4.553, 14.182], [-18.567, 4.64, 14.079], [-9.398, 4.516, 16.688], [-7.777, 7.122, 16.313], [-12.326, 4.651, 16.589], [-10.799, 7.24, 16.036], [-15.23, 4.266, 16.815], [-13.947, 7.06, 16.418], [-18.16, 3.636, 16.529], [-16.844, 6.416, 16.043], [-21.124, 3.9, 16.979], [-19.766, 6.417, 16.468], [-24.043, 4.401, 16.476], [-22.572, 6.868, 16.149], [-26.971, 4.376, 16.775], [-25.494, 6.968, 16.448], [-10.809, 4.999, 19.387], [-9.319, 7.62, 19.075], [-13.719, 5.02, 19.301], [-12.222, 7.65, 18.881], [-16.69, 4.997, 19.279], [-15.203, 7.625, 19.25], [-19.58, 4.928, 19.246], [-18.144, 7.587, 19.242], [-22.584, 5.02, 19.378], [-21.09, 7.534, 19.356], [-25.482, 5.052, 19.312], [-24.0, 7.709, 19.015], [-7.864, 4.996, 19.237], [-26.976, 7.647, 19.278], [-9.308, 4.17, 21.941], [-7.836, 6.823, 21.941], [-12.252, 4.17, 21.941], [-10.78, 6.823, 21.941], [-15.197, 4.17, 21.941], [-13.725, 6.823, 21.941], [-18.142, 4.17, 21.941], [-16.67, 6.823, 21.941], [-21.086, 4.17, 21.941], [-19.614, 6.823, 21.941], [-24.031, 4.17, 21.941], [-22.559, 6.823, 21.941], [-26.976, 4.17, 21.941], [-25.504, 6.823, 21.941], [-10.78, 5.054, 24.727], [-9.308, 7.708, 24.727], [-13.725, 5.054, 24.727], [-12.252, 7.708, 24.727], [-16.67, 5.054, 24.727], [-15.197, 7.708, 24.727], [-19.614, 5.054, 24.727], [-18.142, 7.708, 24.727], [-22.559, 5.054, 24.727], [-21.086, 7.708, 24.727], [-25.504, 5.054, 24.727], [-24.031, 7.708, 24.727], [-7.836, 5.054, 24.727], [-26.976, 7.708, 24.727]]}, "work_of_adhesion_is_capped": "The calculated work to part is larger than the metal's own work of cohesion, so the work of adhesion is the latter. The work to part is the interface's, and a margin of under about 0.1 J/m² doesn't settle which would break first.", "run_times": ["search of a film's placings with PET-MAD (120 atoms): 66 s on 16 vCPUs (AMD EPYC).", "r²SCAN+rVV10 relaxation of a slab, 5 runs (56 to 120 atoms): 61 to 1,190 s each on 16 vCPUs (AMD EPYC, Intel Xeon)."]}